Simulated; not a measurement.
{"formula": "YFeAl4", "space_group": "Pmma", "property": "magnetic moments under pressure", "method": {"name": "r²SCAN, from cells of slightly less and more volume with the shape and atoms relaxed, at 0 K", "program": "dft", "known_error": "In our tests of r²SCAN on three strongly magnetic metals, the net moment's fall with pressure was within 12% of the measured one in two of them, but three times too small in YFe₂, and in 29 crystals whose d ln m/d ln V was 1 or more, another meta-GGA found no magnetic order in half, and typically differed by a factor of two in the rest."}, "notes": ["The remaining notes are on the crystal's structure and ground state.", "r²SCAN puts the magnetic metals Cr, Fe and Co too low in energy beside many of their compounds, so one that has been made can seem unstable, most of all where that element is among its competing phases.", "r²SCAN can give a metal moments that are too large, or that the real one lacks, and can choose the wrong order."], "structure": {"cell": {"a": 7.636, "b": 4.003, "c": 6.734}, "sites": [["Y", "2e", 0.25, 0, 0.3786], ["Fe", "2e", 0.25, 0, 0.8085], ["Al", "2a", 0, 0, 0], ["Al", "2f", 0.25, 0.5, 0.0404], ["Al", "4j", 0.0694, 0.5, 0.6943]], "relaxed_in": "r²SCAN", "starting_structure": "a calculated one from the Alexandria database"}, "values": {"log_moment_slope_with_log_volume": 3.95, "hydrostatic_bulk_modulus_GPa": 92.3}, "ground_state": {"method": "r²SCAN", "program": "dft", "energy_above_hull_meV_per_atom": 42, "magnetic_order": "antiferromagnetic"}, "notes_on_the_results": {"notes": ["With 2% less and more volume (steps of 0.02 in ln V), and the shape and atoms relaxed, in the same magnetic order, the pressure changes by +1.93 and −1.77 GPa, which is a bulk modulus of 92.3 GPa. Each 1% of volume changes a by 0.38%, b by 0.29% and c by 0.33%.", "The integral of the spin density's size, which is 0.33 μB per atom, changes by −8.23% when squeezed and by +7.56% when stretched, so d ln m/d ln V is 3.95."]}, "run_times": {"this_property": ["r²SCAN relaxation in a fixed cell, 6 runs (24 atoms, 240 k-points, spin-polarised): from 38 s (2 steps) to 66 s (4 steps) on 16 vCPUs (AMD EPYC), summing to 4.8 min."]}}